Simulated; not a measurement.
{"formula": "Tl3CrPu2Se6", "space_group": "C2/m", "property": "electric field gradients and quadrupole couplings", "method": {"name": "r²SCAN+rVV10", "program": "dft", "known_error": "In our tests on 74 crystals, none a known magnet or with a U, 83 quadrupole couplings lay typically 10% from the measured ones, but small ones can be far off, and in four salts with nearly degenerate d orbitals Fe's Mössbauer splittings were mostly 1.6 to 3 times too large."}, "notes": ["The gradients are for atoms at rest. Vzz is the tensor's principal value of largest size. A coupling is the size of eQVzz/h, for the isotope's tabulated quadrupole moment Q (Stone, IAEA, INDC(NDS)-0833, 2021). A site's number counts its element's sites in the structure's order.", "Spin–orbit coupling is left out, which can move the gradients at and beside Tl and Pu. In our tests it moved some heavy elements' by next to nothing, and Bi's in Bi₂Se₃ by over half.", "We haven't compared a gradient at Tl1 and Tl2 with measurement, so the known error doesn't cover it.", "The gradients are those of the magnetic state, whose order, uneven filling of the orbitals or slight distortion can give a site a gradient or an asymmetry that the structure's symmetry forbids. Where it makes a site's atoms differ, the largest is given. An NQR line leaves out the hyperfine field of that order, which would split it.", "The remaining notes are on the crystal's structure and ground state.", "A partly filled 5f shell has several states in r²SCAN, and a calculation can end in one that is up to 0.1 eV per atom above the lowest, with another gap and another ranking of the magnetic orders.", "r²SCAN puts the filled 5f levels of plutonium too high and the empty ones too low, so the real gap may be much wider than r²SCAN's.", "With spin–orbit coupling a gap in r²SCAN+rVV10 is usually too narrow, so it needn't be nearer the real one than the gap without.", "r²SCAN+rVV10 can choose the wrong magnetic order, or give one to a crystal that really has none."], "caution": "The crystal's structure or ground state is in some doubt; see the notes after the results.", "values": {"sites": {"Tl1": {"Vzz_1e21_V_per_m2": -11.5, "asymmetry": 0.72}, "Tl2": {"Vzz_1e21_V_per_m2": -8.92, "asymmetry": 0.07}, "Cr": {"Vzz_1e21_V_per_m2": 1.09, "asymmetry": 0.77, "Vzz_axis": "towards a neighbouring Se", "isotope": "53Cr", "quadrupole_coupling_size_MHz": 3.94, "highest_NQR_line_MHz": 2.15}, "Pu": {"Vzz_1e21_V_per_m2": null}, "Se1": {"Vzz_1e21_V_per_m2": 9.83, "asymmetry": 0.43}, "Se2": {"Vzz_1e21_V_per_m2": 10.5, "asymmetry": 0.42}}}, "structure": {"cell": {"a": 7.18, "b": 12.183, "c": 7.918, "beta": 107.07}, "sites": [["Tl", "2a", 0, 0, 0], ["Tl", "4g", 0, 0.3242, 0], ["Cr", "2d", 0, 0.5, 0.5], ["Pu", "4h", 0, 0.1663, 0.5], ["Se", "4i", 0.2653, 0, 0.7052], ["Se", "8j", 0.2165, 0.3483, 0.6964]], "relaxed_in": "r²SCAN+rVV10", "starting_structure": "a calculated one from the Alexandria database"}, "ground_state": {"method": "r²SCAN+rVV10", "program": "dft", "energy_above_hull_meV_per_atom": 44, "magnetic_order": "ferromagnetic"}, "notes_on_the_results": {"notes": ["In 10²¹ V/m², Vzz comes out as +16.9 (asymmetry 0.13) at Pu. That isn't given as a value, since the f shell may be partly filled, and this calculation can't be relied on for which of its orbitals are filled.", "By Löwdin's projections, Cr's d orbitals hold 4.68 electrons, and dxy + dx²−y² − (dxz + dyz)/2 − dz² is +0.02, with z along the axis of Vzz. These counts move charge from anions to cations, so they compare only between sites with like neighbours, and to about 0.03 electron. A positive imbalance makes Vzz more positive, but uneven p orbitals, which aren't counted, often outweigh it.", "The remaining notes are on the crystal's structure and ground state.", "The ground state's moments on plutonium are the spins alone, without the orbital moments that spin–orbit coupling brings. The real moments on plutonium, and their order, may be quite different, or they may vanish."]}, "run_times": {"this_property": ["r²SCAN+rVV10 single point with electric field gradients (12 atoms, 192 k-points, spin-polarised): 4.0 min on 16 vCPUs (Intel Xeon).", "r²SCAN+rVV10 single point (12 atoms, 192 k-points, spin-polarised): 4.8 min on 16 vCPUs (Intel Xeon).", "Together these used 2.3 vCPU-hours."]}}